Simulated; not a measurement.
{"formula": "BaSrAgGe", "space_group": "F-43m", "property": "Bader charges", "method": {"name": "r²SCAN, with Bader's analysis of the density", "program": "our DFT code", "known_error": "In our tests on over 100 crystals, our DFT code's and VASP's mean charges of an element differed by 0.01 e in the median, and by about 0.3 e at most, in perchlorates, where our DFT code's match a calculation with all the electrons."}, "notes": ["A Bader charge is not an oxidation state: in a salt it's usually smaller, and in an alloy it also counts how the atoms share the space.", "Our own script averages the atoms' charges, and gives any maximum of the density on a bond between two like atoms of a non-metal or metalloid to those atoms.", "Electrons between the atoms, as in an electride, count as an atom's unless the density has a maximum there."], "values": {"mean_charges_e": {"Ba": 1.15, "Sr": 1.35, "Ag": -0.86, "Ge": -1.64}, "mean_basin_volumes_Å3": {"Ba": 28.0, "Sr": 21.3, "Ag": 33.8, "Ge": 40.8}}, "structure": {"cell": {"a": 7.914}, "sites": [["Ba", "4a", 0, 0, 0], ["Sr", "4b", 0.5, 0.5, 0.5], ["Ag", "4c", 0.25, 0.25, 0.25], ["Ge", "4d", 0.75, 0.75, 0.75]], "relaxed_in": "r²SCAN", "starting_structure": "a calculated one from the Alexandria database"}, "ground_state": {"method": "r²SCAN", "program": "our DFT code", "energy_above_hull_meV_per_atom": 120, "magnetic_order": "none"}, "run_times": {"this_property": ["Our DFT code, r²SCAN single point with Bader charges (4 atoms, 12×12×12 k-mesh): 20 s on 4 vCPUs (Intel Xeon)."]}}